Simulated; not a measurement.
{"formula": "UNi5", "space_group": "F-43m", "property": "electron–phonon coupling and superconductivity", "method": {"name": "An attempt at harmonic phonons and their coupling to the electrons by linear response in r²SCAN, without spin–orbit coupling, and then at the isotropic Eliashberg equations, with an assumed μ* of 0.13, the conventional value (arXiv:cond-mat/9604124), which we take at the phonons' root mean square energy", "program": "dft", "known_error": "In our tests on 39 superconductors it gave 0.3 to 5.5 times the measured transition temperature, and typically 1.3 times, on 20 its λ was typically 1.5 times the value inferred from experiment, and a few metals that hardly superconduct, or don't, got transitions of up to 12 K, but no crystal in those tests has f electrons among its bands. None of those had U or a heavier element."}, "notes": ["r²SCAN treats the f electrons of U as ordinary band electrons, which is wrong where they are nearly localised. Their repulsion, which is left out, makes them heavier, and can break pairs or bind them without phonons, so the real heat capacity and transition may be quite different. Spin–orbit coupling is left out, which may matter with U.", "The remaining notes are on the crystal's structure and ground state.", "A real form can lie above another if it is made at high pressure or temperature. DFT can also misrank two forms, as r²SCAN puts rutile above anatase, and hcp Co above bcc.", "A partly filled 5f shell has several states in r²SCAN, and a calculation can end in one that is up to 0.1 eV per atom above the lowest, with another gap and another ranking of the magnetic orders. In our tests, r²SCAN's volumes for metals with moments on uranium ran from 4% too small to 7% too large.", "DFT can miss strong correlation in the 5f bands of uranium, so the real states at the Fermi level may be quite different.", "r²SCAN can give a metal moments that are too large, or that the real one lacks, and can choose the wrong order."], "caution": "Some of these results are doubtful; see the notes after them.", "values": {"electron_phonon_coupling_lambda": null, "superconducting_temperature_K": null}, "structure": {"cell": {"a": 6.705}, "sites": [["U", "4a", 0, 0, 0], ["Ni", "4c", 0.25, 0.25, 0.25], ["Ni", "16e", 0.6241, 0.6241, 0.6241]], "relaxed_in": "r²SCAN", "starting_structure": "a calculated one from the Materials Project"}, "ground_state": {"method": "r²SCAN", "program": "dft", "energy_above_hull_meV_per_atom": 6, "magnetic_order": "ferrimagnetic"}, "notes_on_the_results": {"notes": ["No value is given. The ground state has moments, which a run in PBEsol didn't keep, and this calculation is of the crystal without them.", "It is a semimetal or a poor metal, with a plasma energy of 0.9 eV in r²SCAN, whose few carriers depend too much on the functional and the mesh. The run's numbers follow all the same. They may be far off.", "The DFT code relaxed the crystal again in r²SCAN, where its volume is 0.4% smaller. Linear response gave its harmonic phonons and their coupling to the electrons, on a mesh that stands for a supercell 12 Å wide. The electrons' smearing of 0.4 eV, with which the phonons were calculated, can hide a weak charge-density wave. For the sums over the Fermi surface, the phonons and their coupling were interpolated onto a much denser mesh.", "Coupling: λ = 0.05, with 0.25 states per eV per atom at r²SCAN's Fermi level. The density of states is averaged over much less than 0.1 eV, and a mean over that range differs from it. The phonons that couple have a logarithmic mean of 13.9 meV and a root mean square of 17.9 meV, so λ⟨ω²⟩ = 16 meV². That product goes inversely as the mass of the atoms that move, so it weighs light atoms most, and compares the strength of scattering only between crystals of like masses. The highest phonon is 50.6 meV.", "Phonons under 14.0 meV give half of λ. By wavevector, the 20% of the zone that couples most strongly gives half. The three lowest of the 18 branches give 28%. By the atoms that move, U gives 0.01 and Ni gives 0.04.", "Transition: the isotropic Eliashberg equations give none down to 0.1 K with an assumed repulsion of μ* = 0.13, or even 0.10.", "The coupling makes the electrons 1 + λ = 1.05 times as heavy, and with that their heat capacity over the temperature is γ = 3.68 mJ/(mol K²) per formula unit. The bands alone give a plasma energy of E = 0.9 eV and a Fermi speed of v = 0.13 × 10⁶ m/s, in the mean over directions. With no isotropic transition, no gap, penetration depth or coherence length is given.", "With an eighth of the points on the mesh for the Fermi surface, λ comes out 2% higher. The density of states on the mesh for the Fermi surface is 6% above the converged one, so λ is probably about as much too high. The figure that is given for the states at the Fermi level is the converged one, and not the mesh's. The phonons' own mesh wasn't refined. At q = (0.5, 0.5, 0.5) in the reciprocal axes of the cell that is given, where a distortion would double the primitive cell, the phonons are merely interpolated, so an instability there could be missed.", "The remaining notes are on the crystal's structure and ground state.", "The crystal lies 6 meV per atom above another structure of this formula, one built by analogy with a form of NpNi₅, in space group P6/mmm.", "The ground state's moments on uranium are the spins alone, without the orbital moments that spin–orbit coupling brings. The real moments on uranium, and their order, may be quite different, and in many such metals they vanish.", "Spin–orbit coupling takes the ground state's largest spin moment from 0.75 to 0.46 μB."]}, "run_times": {"this_property": ["r²SCAN single point, 2 runs (6 atoms): 6 s (5×5×5 k-mesh) and 12 s (11×11×11 k-mesh) on 4 vCPUs.", "r²SCAN relaxation (6 atoms, 8×8×8 k-mesh, 4 steps): 29 s on 4 vCPUs (AMD EPYC).", "r²SCAN DFPT electron–phonon coupling with its ground state, Boltzmann resistivity and Eliashberg equations (6 atoms, 432 k-points, 16-point q-mesh, 16,000-point fine k- and q-mesh): 30 min on 16 vCPUs (AMD EPYC).", "Together these used 8.0 vCPU-hours."]}}